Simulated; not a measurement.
{"formula": "Pt2Cu3", "space_group": "C2/m", "property": "plasma frequency and Fermi velocity", "method": {"name": "r²SCAN", "program": "The DFT code and BoltzTraP2 26.3.1", "known_error": "In our tests on 28 metals, its plasma frequencies missed the measured ones by 13% in the median and were mostly too high, most of all in the magnets Fe and FeSn, at 1.7 and 2.6 times the measured."}, "notes": ["BoltzTraP2 interpolated the bands from 2295 irreducible k-points. The sums over the Fermi surface are at 300 K, without spin–orbit coupling. The plasma frequency is Drude's, unscreened. All electrons are taken to have one mean free path λ, which isn't calculated. Correlations that make electrons heavier are left out."], "values": {"plasma_frequency_eV": 4.97, "rms_fermi_velocity_1e5_m_per_s": 5.15, "resistivity_times_mean_free_path_1e-16_ohm_m2": 12.0, "lowest_plasma_frequency_eV": 4.21, "highest_plasma_frequency_eV": 5.79, "resistivity_times_mean_free_path_along_best_axis_1e-16_ohm_m2": 10.0, "resistivity_times_mean_free_path_along_worst_axis_1e-16_ohm_m2": 13.4}, "structure": {"cell": {"a": 8.269, "b": 3.785, "c": 5.864, "beta": 134.13}, "sites": [["Pt", "4i", 0.4077, 0, 0.2019], ["Cu", "2a", 0, 0, 0], ["Cu", "4i", 0.1982, 0, 0.5971]], "relaxed_in": "r²SCAN", "starting_structure": "a calculated one from the Alexandria database"}, "ground_state": {"method": "r²SCAN", "program": "dft", "energy_above_hull_meV_per_atom": 37, "magnetic_order": "none"}, "notes_on_the_results": {"notes": ["The plasma frequency is 5.79 eV at 3° from a, 4.79 along b and 4.21 at 3° from the normal to the ab plane, with a root mean square of 4.97. On their own k-mesh, these sums have 0.47 states per eV and atom at the Fermi level.", "The resistivity times λ is 10.0 × 10⁻¹⁶ Ω m² at 4° from a, 13.1 along b and 13.4 at 4° from the normal to the ab plane, with a harmonic mean of 12.0."]}, "run_times": {"this_property": ["r²SCAN single point with band energies, 3 runs (5 atoms, 768 k-points, bands at 320 k-points): 26 to 34 s each on 4 vCPUs (Intel Xeon), summing to 88 s.", "r²SCAN single point with band energies, 3 runs (5 atoms, 768 k-points): from 19 s (bands at 814 k-points) to 23 s (bands at 1,147 k-points) on 16 vCPUs (Intel Xeon), summing to 64 s.", "BoltzTraP2, band interpolation and Boltzmann transport, 3 runs (5 atoms, 5 bands): from 16 s (814 irreducible k-points) to 41 s (2,295 irreducible k-points) on 4 vCPUs (AMD EPYC), summing to 74 s.", "Together these used 28 vCPU-minutes."]}}